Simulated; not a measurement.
{"formula": "Nd2Co12P7", "space_group": "P-6", "property": "magnetic ground state among collinear orders", "method": {"name": "r²SCAN", "program": "our DFT code", "known_error": "On metals of V to Ni other than oxides and halides in our tests, it told rightly whether a magnet has a net moment or is an antiferromagnet in 82 of 96, made strong magnets' net moments 14% too large on average, and gave moments to 13 of 22 that have no magnetic order. Its competing phases and elements may have used any of our builds. Put on one zero, their energies agreed within 0.13 meV per atom in nine of ten, but about one magnetic run in fifty ended in another state."}, "notes": ["The moments are spins alone, and a site's is that within a sphere whose radius is about 0.4 of its atom's shortest bond.", "A label such as Co1 counts that element's sites, in the structure's order.", "The polarisation is averaged over about 0.1 eV.", "Moments that are too large can reverse the polarisation's sign, as they do in iron.", "Nd is calculated as trivalent, with its 4f electrons held in the core, so their moment and levels are left out. Its PAW file is pslibrary's, regenerated with an added f projector that was set by agreement with VASP.", "In our tests r²SCAN made most magnetic metals' net moments too large, a few by over half. A weak moment can be several times too large, and even a large one may not be real."], "caution": "Some of these results are doubtful; see the notes after them.", "structure": {"cell": {"a": 8.977, "c": 3.686}, "sites": [["Nd", "1a", 0, 0, 0], ["Nd", "1d", "1/3", "2/3", 0.5], ["Co", "3j", 0.0917, 0.3919, 0], ["Co", "3j", 0.3954, 0.2137, 0], ["Co", "3k", 0.0482, 0.762, 0.5], ["Co", "3k", 0.551, 0.1255, 0.5], ["P", "1e", "2/3", "1/3", 0], ["P", "3j", 0.0742, 0.6366, 0], ["P", "3k", 0.2683, 0.0416, 0.5]], "relaxed_in": "r²SCAN", "starting_structure": "a calculated one from the Materials Project"}, "values": {"magnetic_order_without_4f_moments": "ferromagnetic", "kind_of_order_is_decided_in_this_method": true, "net_moment_without_4f_moments_μB_per_formula_unit": 9.36, "magnetisation_without_4f_moments_T": 0.42, "site_moments_without_4f_moments_μB": {"Co1": 0.89, "Co2": 0.61, "Co3": 0.48, "Co4": 1.45, "P1": -0.03}, "spin_polarisation_at_fermi_level_percent_without_4f_moments": 76, "list_of_orders": [{"order": "parallel spins", "energy_meV_per_magnetic_atom": 0}, {"order": "spins opposed in none of the Co1–Co2 pairs at 2.43 Å, none of the Co2–Co3 pairs at 2.59 Å, none of the Co3–Co4 pairs at 2.62 Å and 2/3 of the Co1–Co3 pairs at 2.70 Å", "energy_meV_per_magnetic_atom": 12.1}, {"order": "spins opposed in 1/3 of the Co1–Co2 pairs at 2.43 Å, 1/3 of the Co2–Co3 pairs at 2.59 Å, 1/3 of the Co3–Co4 pairs at 2.62 Å and none of the Co1–Co3 pairs at 2.70 Å", "energy_meV_per_magnetic_atom": 27}, {"order": "spins opposed in all of the Co1–Co2 pairs at 2.43 Å (0.2 to 1.4 μB on only 3/4 of the Co)", "energy_meV_per_magnetic_atom": 72}]}, "ground_state": {"method": "r²SCAN", "program": "our DFT code", "energy_above_hull_meV_per_atom": 0}, "notes_on_the_results": {"notes": ["By their coarse meshes of k-points, the list's energies can be several meV off.", "This is the lowest state found from 17 collinear starts. The list's distances and energies, per magnetic atom, are from rougher runs with fewer k-points, on the structure relaxed from parallel spins. With the two compared states relaxed and with the full k-points, the best other state lies 11.4 meV per magnetic atom higher. The list leaves out further states, from +37 up. The atoms that count as magnetic here are 3/4 of the Co."]}}